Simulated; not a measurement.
{"formula": "EuLuPd2", "space_group": "P4/mmm", "property": "plasma frequency and Fermi velocity", "method": {"name": "r²SCAN", "program": "The DFT code and BoltzTraP2 26.3.1", "known_error": "In our tests on 28 metals, its plasma frequencies missed the measured ones by 13% in the median and were mostly too high, most of all in the magnets Fe and FeSn, at 1.7 and 2.6 times the measured."}, "notes": ["BoltzTraP2 interpolated the bands from 228 irreducible k-points. The sums over the Fermi surface are at 300 K, without spin–orbit coupling. The plasma frequency is Drude's, unscreened. All electrons are taken to have one mean free path λ, which isn't calculated. Correlations that make electrons heavier are left out.", "These are the figures of the magnetic order that is given, and can change much with that order.", "The remaining notes are on the crystal's structure and ground state.", "r²SCAN puts Eu's filled 4f levels too high, which narrows the gap of a compound of divalent Eu or closes it, and its volume can be 5% too small.", "r²SCAN can choose the wrong magnetic order in a metal."], "values": {"plasma_frequency_eV": 4.76, "rms_fermi_velocity_1e5_m_per_s": 5.91, "resistivity_times_mean_free_path_1e-16_ohm_m2": 13.9, "lowest_plasma_frequency_eV": 4.51, "highest_plasma_frequency_eV": 4.88, "resistivity_times_mean_free_path_along_best_axis_1e-16_ohm_m2": 13.4, "resistivity_times_mean_free_path_along_worst_axis_1e-16_ohm_m2": 14.8, "spin_polarisation_of_current_percent": -14}, "structure": {"cell": {"a": 3.478, "c": 7.185}, "sites": [["Eu", "1a", 0, 0, 0], ["Lu", "1b", 0, 0, 0.5], ["Pd", "2h", 0.5, 0.5, 0.2853]], "relaxed_in": "r²SCAN", "starting_structure": "a calculated one from the Alexandria database"}, "ground_state": {"method": "r²SCAN", "program": "dft", "energy_above_hull_meV_per_atom": 6, "magnetic_order": "ferromagnetic"}, "notes_on_the_results": {"notes": ["The plasma frequency is 4.88 eV in the ab plane and 4.51 along c, with a root mean square of 4.76.", "The resistivity times λ is 13.4 × 10⁻¹⁶ Ω m² in the ab plane and 14.8 along c, with a harmonic mean of 13.9.", "The mean plasma frequency is 3.12 eV for the majority spin and 3.60 eV for the minority spin, which add in squares. In these sums the two spins have 0.34 and 0.20 states per eV and atom, with root-mean-square velocities of 4.88 and 7.33 × 10⁵ m/s. With one relaxation time, the current's spin polarisation is 14%, in favour of the minority spin."]}, "run_times": {"this_property": ["r²SCAN single point with band energies, 3 runs (4 atoms, 3,072 k-points, spin-polarised): from 9 s (bands at 93 k-points) to 12 s (bands at 320 k-points) on 16 vCPUs (AMD EPYC), summing to 31 s.", "BoltzTraP2, band interpolation and Boltzmann transport, 2 runs (4 atoms, 16 bands): 35 s (93 irreducible k-points) and 35 s (228 irreducible k-points) on 4 vCPUs (AMD EPYC).", "Together these used 13 vCPU-minutes."]}}